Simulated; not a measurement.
{"formula": "LaAlO3", "space_group": "Cmcm", "property": "point defect", "of": {"defect": "interstitial La"}, "method": {"name": "HSE06 supercell at one k-point, with the atoms held where r²SCAN left them after a search in PBEsol, and corrected for its size", "program": "VASP 6.6.1, with our DFT code for the band gap and the permittivities, and pydefect 0.10.1 for the correction"}, "notes": ["Charges from +3 to −3 were calculated, in a supercell of 90 atoms whose images lie 10.2 Å apart. There, at one mean-value k-point, away from Γ, VASP relaxed 25 defect structures with PBEsol, and then, with r²SCAN, the best at each charge that the defect held. A relaxation stops, often at its first step in the second functional, once it is predicted to gain under 4 meV more in the first or 8 meV in the second, and that gain is counted. One that runs out of steps may have up to 50 meV left. The size correction (after Kumagai and Oba) uses a static permittivity of 10.8 to 15.0 by axis.", "Each charge's spin was chosen at a k-point that splits degenerate levels, and in PBEsol unless another came close there, so a higher one may be the true one. Only its likeliest places were calculated, so a lower one may have been missed. Only the nearest neighbours are listed, so longer bonds may be left out.", "The remaining notes are on the crystal's structure and ground state.", "The gap in r²SCAN is typically 20 to 30% too narrow, by our tests."], "caution": "Some of these results are doubtful; see the notes after them.", "structure": {"cell": {"a": 12.304, "b": 7.095, "c": 10.177}, "sites": [["La", "4a", 0, 0, 0], ["La", "8e", 0.3292, 0, 0], ["Al", "4c", 0, 0.406, 0.25], ["Al", "8g", 0.1289, 0.7944, 0.25], ["O", "4c", 0, 0.9042, 0.25], ["O", "8f", 0, 0.3118, 0.0911], ["O", "8g", 0.1191, 0.5458, 0.25], ["O", "16h", 0.1773, 0.1565, 0.5936]], "relaxed_in": "r²SCAN", "starting_structure": "a calculated one from the Alexandria database"}, "values": {"host_band_gap_eV": 6.08, "stable_charges": null, "transition_levels": [{"charges": "+3/+1", "above_valence_band_eV": null, "below_conduction_band_eV": null}, {"charges": "+1/0", "above_valence_band_eV": null, "below_conduction_band_eV": null}, {"charges": "0/-2", "above_valence_band_eV": null, "below_conduction_band_eV": null}]}, "ground_state": {"method": "r²SCAN", "program": "our DFT code", "energy_above_hull_meV_per_atom": 50, "magnetic_order": "none"}, "notes_on_the_results": {"notes": ["VASP then ran HSE06 on seven of the defect's structures and on the perfect cell, with the atoms held. Those are the states that were stable in r²SCAN or might become so, with any other spin that lay lowest in PBEsol but that neither of the two could hold, and the hybrid hasn't tested any other charge. The valence-band top is the perfect cell's highest level, moved by r²SCAN's step from its k-point to the true top, and the gap of 6.1 eV is HSE06's by our DFT code.", "The study in r²SCAN has these doubts. At a charge of +1 the electron settles on La, whose empty 4f levels r²SCAN puts too low, so that charge's energy and levels aren't settled. At a charge of −2 the electron settles on La, whose empty 4f levels r²SCAN puts too low, so that charge's energy and levels aren't settled. Whether a charge more negative than +1 is stable isn't known, since that turns on an energy that this method can't give. The hybrid ran only on its structures, so a level beside a charge of +1 and −2 isn't settled here either.", "As the Fermi level rises through the gap, the defect's charge seems to go from +3 to +1, then 0, then −2. (+3/+1) isn't settled, and came out 5.11 eV above the valence-band top and 0.97 eV below the conduction-band bottom. It takes more than one electron at once, but there the charge +2 lies 0.05 eV higher, so near that a negative U isn't shown. (+1/0) isn't settled, and came out 5.41 eV above the valence-band top and 0.67 eV below the conduction-band bottom. (0/−2) isn't settled, and came out 6.07 eV above the valence-band top and 0.01 eV below the conduction-band bottom. It takes more than one electron at once (negative U), and there the charge −1 lies 0.11 eV higher.", "Counting from the valence-band top, the study from r²SCAN's energies, in the same gap, has (+3/+1) at 4.98 eV; (+1/0) at 5.44 eV; (0/−2) at 5.94 eV. Not all of that study's levels are settled.", "At a charge of +3, it has 9 O at 2.51 to 2.78 Å and 3 Al at 2.83 Å. At a charge of +1, with two unpaired electrons and 54% of the atoms' spin on one La, it has 7 O at 2.54 to 2.84 Å and 3 Al at 2.90 to 2.93 Å. At a charge of 0, with one unpaired electron and 57% of the atoms' spin on one La, it has 3 O at 2.26 to 2.48 Å, and one Al atom has moved 1.5 Å off its site. At a charge of −2, with three unpaired electrons and 40% of the atoms' spin on one La, it has 7 O at 2.59 to 2.87 Å, 3 Al at 2.81 to 2.97 Å and 1 La at 3.16 Å.", "Where La has a partly filled d or f shell, its levels are less sure, since its structures and spins come from semilocal functionals, and a hybrid too can misplace such a shell. Much of the conduction-band bottom lies on La, whose 4f levels r²SCAN misplaces, so the defect's levels are less sure than usual. That near the conduction-band bottom, and at so high a charge, (0/−2) may not lie in the gap at all, given the error of the correction for the cell's size.", "In r²SCAN another spin lay about as low at a charge of +1 and 0. The hybrid may not have been run with that spin, so such a charge may be more stable than it seems here.", "HSE06 often makes so wide a gap too narrow, by a few tenths of an eV or, in the widest, by over 2 eV, so levels may lie further from one edge or both than is given, and one just inside the true gap may be missed.", "The remaining notes are on the crystal's structure and ground state.", "The crystal lies 50 meV per atom above another structure of this formula, a measured one (COD 1521190) in space group R-3c."], "on_the_method": {"known_error": "This sort of defect wasn't checked systematically, but donors' levels deeper than 0.1 eV were 0.3 eV from measured ones on average, and anion vacancies' 0.5 eV."}}, "run_times": {"this_property": ["Our DFT code, r²SCAN single point (30 atoms, 24 k-points): 14 s on 4 vCPUs (AMD EPYC).", "Our DFT code, HSE06 single point with band energies (30 atoms, 18 k-points, bands at 1 k-point): 3.4 min on 16 vCPUs (AMD EPYC).", "Our DFT code, r²SCAN single point with band energies (30 atoms, 48 k-points, bands at 4 k-points): 19 s on 4 vCPUs (AMD EPYC).", "Our DFT code, r²SCAN DFPT Γ-point phonons, permittivity and Born charges with their ground state (30 atoms, 24 k-points, further k-points of its own for the field's response): 66 s on 16 vCPUs (AMD EPYC).", "pydefect, finite-size charge corrections, 35 runs: 2 to 4 s each on 4 vCPUs, summing to 98 s.", "Its runs, timed or not, include those on the perfect crystal, and the semilocal search for the defect's structures."]}}